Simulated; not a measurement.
{"title": "Selective deposition: MoCl₅ [molybdenum pentachloride] on a layer of the inhibitor thiophene on bare W(110)", "layer": {"each_molecule_binds_by": "thiophene → C₄H₄S*", "molecules_in_the_full_cell": 4, "molecules_per_nm2": 2.7, "note": "The layer is taken as given here, whether or not it would form and last at a process's temperature."}, "notation": "A star marks what is bound to the surface, and an inhibitor's group is written as its formula in square brackets.", "series": [{"series": "Selective deposition: MoCl₅ [molybdenum pentachloride] on a layer of thiophene on each surface", "what_changes": "the surface"}, {"series": "Selective deposition: each precursor on a layer of thiophene on bare W(110)", "what_changes": "the precursor"}, {"series": "Selective deposition: MoCl₅ [molybdenum pentachloride] on a layer of each inhibitor on bare W(110)", "what_changes": "the inhibitor"}], "method": {"slab": "The slab was cut from the bulk crystal, with 4 atomic layers. The lowest 2 are held at the bulk's places. Its pattern was then repeated in a wider cell. Learned potentials proposed the layer's packing. For this record DFT relaxed all but the 42 held atoms of the slab's 120 (W₈₄C₁₆H₁₆S₄), in a periodic cell of 12.94 by 12.94 Å at 118° (1.48 nm²) that is 27.5 Å high. Those atoms and that height are the full layer's.", "dft": "Plane-wave PAW DFT, with a cutoff of 510 eV (around which the plane waves fade out), a 2×2 mesh of k-points shifted from Γ by 0.5 and 0.5 of a step, Gaussian smearing of 0.2 eV and a dipole correction. Each gas is one molecule in a box, at the same cutoff. Structures were converged on r²SCAN+rVV10's own forces, to 0.05 eV/Å, or at worst 0.1, unless a doubt says otherwise, by our optimiser, in which a learned potential only chooses the next point. Each energy is then a single point with a search for lower electronic states, magnetic ones included. The values in optB88-vdW and rev-vdW-DF2 are such single points on r²SCAN+rVV10's structures, and not those methods' own minima or saddles. The values on a finer k-mesh are single points on the same structures.", "search": "The structures were proposed by the potential PET-MAD (PET-MAD-S 1.6, learned from r²SCAN without spin), with D3(BJ) added. For binding, the whole precursor was dropped on the layer from up to 32 starts, and the lowest were briefly annealed with the layer. A reaction's own start counts as bound too, unless the potential's way in to it has a hump that would hinder it. A lower start behind such a hump is noted, or listed as a reaction if it binds by over 1.8 eV. Each search's energies count from the lowest, in DFT, of a few forms of the layer alone, among them any lower one that it had itself made. These reactions were searched, unless a note says otherwise: the sort that is fastest on the clean face and up to two others, at the roomiest places that the layer leaves, and the likeliest of a few sorts of attack on the inhibitor. For each, the precursor was lowered into the layer from up to 32 starts, held with its bonds half made, and annealed. The lowest structures were climbed to saddles, or scanned along those bonds. Where the top was low, the precursor was also drawn back out by stages, to look for a higher point on its way in. DFT then converged the best path's top and its products, but didn't follow the path between them. A saddle has a negative curvature in DFT along the reacting bonds, and may have soft unstable motions besides. Where none was reached, the top is a structure that springs held, without the springs' energy, which can lie above or below the true saddle. Where the way in has a top too, the values are for the one whose free energy at 500 K is estimated to be higher, and each rate takes whichever is higher by its own method and temperature. A second learned potential also annealed some of the best structures, and its structure is used where DFT found that clearly lower. A lower pose or path, or another reaction altogether, may exist.", "states": "All of these are r²SCAN+rVV10's, unless a key names another method. An atom's number is its place in the cell, and a bonded neighbour is any atom within about 1.3 times the sum of the covalent radii, which at a saddle can be a mere contact. Energies count from the surface before the step, with any arriving gas far away. Atoms' moments are Hirshfeld's. The dipole is the whole cell's, and is positive where its positive end is on top. The room above a site is the mean distance to the inhibitors' nearest heavy atom from points 1.5, 3 and 4.5 Å above it, each counted up to 6 Å. Positions are those of the precursor and the atoms that hold it, with the vacuum along +z.", "rates": "Rates are by transition-state theory, from each named method's energies on r²SCAN+rVV10's structures, with a value for each temperature. The spread is the range of the methods' logarithms. rev-vdW-DF2 and optB88-vdW are close kin, so their agreement shows little. Gases are ideal, with their translation, rigid rotation, symmetry number and spin. Vibrations from the clean face are r²SCAN+rVV10's harmonic ones for the same sort of state without the inhibitor, so they leave out any entropy that crowding takes. Estimated vibrations come from a rule of ours, which turns a gas's rigid motions into soft vibrations and is fitted to calculated ones, so their prefactors are only typical ones. On 919 calculated states, most of them outside that fit, it misses the free energy's thermal part by 12% on average (about 13-fold in a rate at 280 °C), and by far more with bulky ligands, so it's shifted to match a like calculated state where there is one. Every site is taken to cover 0.2 nm², to match the calculated one, to ignore its neighbours and to trap each molecule that strikes it while it's empty. Desorption follows from that by detailed balance. “At once” marks a constant over kT/h, about 10¹³ s⁻¹, where this theory fails and no spread is given. A reaction's rate is how fast an unreacted site is converted for good, if that were its only reaction. A product can fall back until its by-product leaves, or until a further step uses it up, which is assumed to take a second. Only the time that a site spends unreacted is counted, so a rate can exceed that step's. A reaction with no barrier, whose product lies below the bound molecule, is taken straight from the gas, with no wait as that molecule, so its rate is an upper limit. The rate includes the wait for a molecule, so it can't exceed the collisions, and methods that all reach that limit may still differ on the barrier. Tunnelling, other conformers and a weakly bound molecule's free gliding are left out, so the spread isn't the whole error. These are single steps on an ideal face, and not rates of growth."}, "known_errors": ["This method's transition states missed our check against measurements: r²SCAN+rVV10 put 18 of 19, mostly of small molecules on silicon and metals, lower against the gas than experiments do, and was off by 0.38 eV on average (76% of their mean size, or 3.7 decades in a rate at 250 °C), and rev-vdW-DF2 by 0.30 eV (59%). A second check judged r²SCAN+rVV10's mean errors by pass marks that we fixed beforehand. Its measurements are mostly of small molecules, and its desorptions mostly of weakly bound ones, near 200 K. The 55 free-energy barriers to desorption from metals were 22% off, mostly too high, which passes, but is no better than guessing one value for all (rev-vdW-DF2 was 30% off, mostly too low, and misses). Without Au and Ag r²SCAN+rVV10's error is 32%, which would miss. The 31 on bare oxides and graphite were 18% off, which passes (rev-vdW-DF2 was 29% off, and misses). The 20 prefactors of desorption were 1.5 decades off, mostly too high, which only just passes, but is no better than guessing one value for all. The 16 free-energy barriers to a first reaction on metals were 26% off, mostly too low, which misses (rev-vdW-DF2 was 26% off, mostly too low, and misses). The 14 free-energy barriers to a layer's decomposition on metals were 51% off, mostly too high, which misses, and is no better than guessing one value for all (rev-vdW-DF2 was 50% off, and misses). The worst was four times too high, in a perfect layer that left its fragments no free site, and 3 more layers gave no value. The 10 chances that a precursor reacts at a collision were 4.2 decades off, too high in 8, which misses, and is no better than guessing one value for all (rev-vdW-DF2 was 4.0 decades off, too high in 8, and misses). About half of those references are our estimates from the dose that saturates a face, whereas the calculation is for its best site. The 12 chances that H₂ or CH₄ reacts at a collision with a metal were 1.6 decades off, too high in 12, which passes (rev-vdW-DF2 was 1.0 decades off, too high in 10, and passes). The 43 full layers' densities were 27% off, which misses. On metals the outcome was right for 42 of 43 molecules that react on heating, and 18 of 27 that leave whole, which misses. Another 5 of its slowest cases hadn't ended. No rate was checked for a precursor of Mo, Ru or Hf, on a native oxide, or for any precursor on a layer.", "The layer is one packing in a small periodic cell, on an ideal slab, and a missing molecule repeats in every cell. A real layer has a range of gaps, and boundaries and dirt, and can spread aside to make room. A co-reactant can also change it, as by hydrolysing a silane's remaining ligands. So these numbers don't say whether a real film grows. No barrier in a layer has been checked against a measurement.", "Forty cases on layers were searched again, from another seed and with twice the effort. In r²SCAN+rVV10, 76 bound states moved by 0.06 eV on average (5% of the binding), and three were lower by 0.2 to 0.9 eV. 126 reactions' tops moved by 0.15 eV (13% of their mean distance from the gas's level): 12 were lower by 0.2 to 1.3 eV, and 14 higher by 0.2 to 1.0. So the fastest rate at 250 °C moved over a hundredfold on 17 of 75 faces. Both searches share their potentials and their rules for sites, and can miss the same path.", "Outside the rates, energies are electronic ones, extrapolated to no smearing, with no zero-point, thermal or entropy terms and no spin–orbit coupling. They hold for this slab and coverage, and the slab's size wasn't varied for this case.", "These are calculated steps on ideal slabs, and no forecast of whether or where a film grows, even where the methods agree. A rule that we built on such steps called 22 of 50 published cases of selective deposition rightly (44%), where always saying “no selectivity” gets 25."], "on_the_full_layer": {"the_layer_alone": {"room_above_the_roomiest_site_Å": 2.5, "work_function_eV": 3.56, "dipole_e_Å": 1.23}, "binding": {"doubts": ["Some of these results are doubtful; see the notes after them."], "value": {"quantity": "adsorption energy of the whole precursor, which is negative where it binds", "eV": {"r²SCAN+rVV10": -1.93, "optB88-vdW": -1.72, "rev-vdW-DF2": -1.49, "r²SCAN+rVV10 on a finer k-mesh": -1.94}, "agreement": "The slab's 3 methods with dispersion agree on the sign, and span 0.44 eV, or 23% of r²SCAN+rVV10's value."}, "held_by": "the charge that it has traded with the surface, with no bond or hydrogen bond, going by distances", "shortest_distances_Å": {"its Mo to an inhibitor's S": 3.48}, "height_of_its_Mo_above_the_undisturbed_layer's_highest_heavy_atom_Å": 2.8, "bader_charge_of_the_bound_molecule_e": -0.85, "notes_on_the_results": {"doubts": ["The bound precursor is partly or wholly an ion, with no bond to the face or the layer. Such ions repel, so this binding holds only for about one to a cell, and doesn't show that they would fill the sites. No hybrid checked that transfer of charge, which semilocal functionals tend to overstate."]}}, "reactions": [{"sort": "scission of its Mo–Cl bond", "equation": "MoCl₅ → MoCl₄* + Cl*"}, {"sort": "the reaction of a pose as DFT relaxed it", "equation": "MoCl₅ → its products* (Mo–Cl parted)", "outcome": "A pose that the learned potential had reached from the gas, with springs keeping the precursor whole, reacted as DFT relaxed it. No barrier before that pose was searched for.", "values": [{"quantity": "reaction energy with all the products on the surface, from the layer and the gas apart", "eV": {"r²SCAN+rVV10": -2.05, "optB88-vdW": -1.83, "rev-vdW-DF2": -1.63, "r²SCAN+rVV10 on a finer k-mesh": -2.04}, "agreement": "The slab's 3 methods with dispersion agree on the sign, and span 0.42 eV, or 20% of r²SCAN+rVV10's value."}], "states": [{"state": "the products on the surface", "energy_eV": -2.05, "height_of_its_Mo_above_the_undisturbed_layer's_highest_heavy_atom_Å": 2.6, "bonded_neighbours_Å": {"Mo121": "Cl126 2.26, Cl122 2.27, Cl125 2.27, Cl123 2.27, Cl124 2.76"}, "bader_charges_e": {"Mo121": 1.82}, "moments_muB": {"cell": 2.09, "Mo121": 1.65}, "work_function_eV": 4.73, "dipole_e_Å": 0.26}], "positions_Å": {"the products on the surface": "W74 -5.62 6.02 12.71; W78 -3.10 7.06 12.64; W79 -5.83 8.69 12.62; Mo121 -4.82 7.86 17.67; Cl122 -6.15 6.03 17.89; Cl123 -4.78 8.34 19.89; Cl124 -4.87 7.35 14.95; Cl125 -5.66 9.89 17.06; Cl126 -2.61 7.51 17.45"}}], "not_searched": ["No further reaction was searched, since in the learned potential the precursor reacts freely with the face itself."], "rates": {"celsius": [250, 400, 550], "gas_pressure_Pa": 10, "log10_collisions_with_a_site_per_second": [4.1, 4.1, 4.0], "the_whole_molecule": {"vibrations": "estimated", "entropy_of_adsorption_J_per_mol_K_at_400_C_and_1_bar": -172, "desorption": {"log10_prefactor_per_second_at_400_C": 16.8, "arrhenius_activation_energy_eV_at_400_C": {"r²SCAN+rVV10": 1.79, "rev-vdW-DF2": 1.35, "optB88-vdW": 1.58}, "log10_rate_constant_per_second": {"r²SCAN+rVV10": [-0.4, 3.5, 5.9], "rev-vdW-DF2": [3.8, 6.8, 8.6], "optB88-vdW": [1.6, 5.0, 7.2], "spread": [4.2, 3.3, 2.7]}}, "log10_share_of_sites_taken_if_it_did_not_react": {"r²SCAN+rVV10": [0.0, -0.1, -1.8], "rev-vdW-DF2": [-0.2, -2.7, -4.5], "optB88-vdW": [0.0, -1.0, -3.1], "spread": [0.2, 2.6, 2.7]}}, "reactions": [{"equation": "MoCl₅ → MoCl₄* + Cl*"}, {"equation": "MoCl₅ → its products* (Mo–Cl parted)", "note": "No barrier was found on the path to its product. By r²SCAN+rVV10 at 400 °C its product mostly falls back, so its rate rests on the assumed further step, and would be higher if that is quicker.", "vibrations": "estimated", "log10_rate_of_first_reaching_its_product_per_site_per_second": {"r²SCAN+rVV10": [4.1, 4.1, 4.0], "rev-vdW-DF2": [4.1, 4.1, 4.0], "optB88-vdW": [4.1, 4.1, 4.0], "spread": [0.0, 0.0, 0.0]}, "log10_rate_per_site_per_second_if_it_were_the_only_reaction": {"r²SCAN+rVV10": [4.1, 0.7, -1.9], "rev-vdW-DF2": [0.9, -2.4, -4.5], "optB88-vdW": [2.8, -0.9, -3.3], "spread": [3.2, 3.1, 2.6]}}]}}, "on_the_layer_with_one_molecule_missing": {"the_layer_alone": {"room_above_the_roomiest_site_Å": 3.7, "work_function_eV": 3.79, "dipole_e_Å": 1.03}, "binding": {"value": {"quantity": "adsorption energy of the whole precursor, which is negative where it binds", "eV": {"r²SCAN+rVV10": -4.51, "optB88-vdW": -4.03, "rev-vdW-DF2": -4.03, "r²SCAN+rVV10 on a finer k-mesh": -4.48}, "agreement": "The slab's 3 methods with dispersion agree on the sign, and span 0.48 eV, or 11% of r²SCAN+rVV10's value."}, "held_by": "bonding of its Cl to the face's W and bonding of its Mo to the face's W", "shortest_distances_Å": {"its Cl to the face's W": 2.47}, "height_of_its_Mo_above_the_undisturbed_layer's_highest_heavy_atom_Å": 0.5, "bader_charge_of_the_bound_molecule_e": -1.59}, "reactions": [{"sort": "scission of its Mo–Cl bond", "equation": "MoCl₅ → MoCl₄* + Cl*", "outcome": "DFT converged a saddle, which in the learned potential leads from the whole precursor to the products. On the way in between the inhibitors, the potential found no hump that lay above both its own top of the reaction and a level 1.1 eV under the gas.", "values": [{"quantity": "energy of the saddle, from the layer and the gas apart", "eV": {"r²SCAN+rVV10": -4.46, "optB88-vdW": -3.96, "rev-vdW-DF2": -4.03, "r²SCAN+rVV10 on a finer k-mesh": -4.37}, "agreement": "The slab's 3 methods with dispersion agree on the sign, and span 0.50 eV, or 11% of r²SCAN+rVV10's value."}, {"quantity": "barrier, from the bound precursor to the saddle", "eV": {"r²SCAN+rVV10": 0.05, "optB88-vdW": 0.07, "rev-vdW-DF2": 0.0, "r²SCAN+rVV10 on a finer k-mesh": 0.11}, "agreement": "The slab's 3 methods with dispersion span 0.07 eV, about a value near zero."}, {"quantity": "that top less the same reaction's on the clean face, each from its own reactants apart, in its own cell and at its own best site, which needn't be the same one", "eV": {"r²SCAN+rVV10": 2.3, "optB88-vdW": 2.04, "rev-vdW-DF2": 2.11}, "agreement": "The slab's 3 methods with dispersion agree on the sign, and span 0.26 eV, or 11% of r²SCAN+rVV10's value."}, {"quantity": "reaction energy with all the products on the surface, from the layer and the gas apart", "eV": {"r²SCAN+rVV10": -5.74, "optB88-vdW": -5.11, "rev-vdW-DF2": -5.22, "r²SCAN+rVV10 on a finer k-mesh": -5.64}, "agreement": "The slab's 3 methods with dispersion agree on the sign, and span 0.63 eV, or 11% of r²SCAN+rVV10's value."}], "states": [{"state": "the reaction's top", "energy_eV": -4.46, "lengths_Å": {"Mo112–Cl114": 3.1, "Mo112–W74": 3.26, "Cl114–W79": 3.01}, "height_of_its_Mo_above_the_undisturbed_layer's_highest_heavy_atom_Å": 0.2, "bonded_neighbours_Å": {"W74": "Cl114 2.38, 10 W at 2.66 to 3.20, Mo112 3.26", "W79": "C96 2.40, 10 W at 2.67 to 3.20", "Mo112": "Cl113 2.36, Cl117 2.40, Cl115 2.41, Cl116 2.53, W73 2.68, W69 2.96, W74 3.26, W68 3.27", "Cl114": "W74 2.38"}, "bader_charges_e": {"W74": 0.29, "W79": 0.28, "Mo112": 1.22, "Cl114": -0.58}, "moments_muB": {"cell": 1.3, "W74": -0.01, "W79": -0.01, "Mo112": 1.36, "Cl114": -0.02}, "work_function_eV": 4.93, "dipole_e_Å": 0.1}, {"state": "the products on the surface", "energy_eV": -5.74, "lengths_Å": {"Mo112–Cl114": 5.34, "Mo112–W74": 3.23, "Cl114–W79": 2.51}, "height_of_its_Mo_above_the_undisturbed_layer's_highest_heavy_atom_Å": 0.0, "bonded_neighbours_Å": {"W74": "Cl117 2.52, 10 W at 2.67 to 3.26, Mo112 3.23", "W79": "Cl114 2.51, C96 2.53, 10 W at 2.65 to 3.19", "Mo112": "Cl115 2.39, Cl117 2.41, Cl116 2.42, Cl113 2.45, W69 2.72, W73 2.74, W68 2.84, W74 3.23", "Cl114": "W83 2.45, W79 2.51, W78 2.59"}, "bader_charges_e": {"W74": 0.33, "W79": 0.32, "Mo112": 1.03, "Cl114": -0.59}, "moments_muB": {"cell": 0.89, "W74": 0.01, "W79": 0.0, "Mo112": 0.86, "Cl114": 0.0}, "work_function_eV": 4.5, "dipole_e_Å": 0.45}]}, {"sort": "the reaction of a pose as DFT relaxed it", "equation": "MoCl₅ → its products* (Mo–Cl parted)", "outcome": "A pose that the learned potential had reached from the gas, with springs keeping the precursor whole, reacted as DFT relaxed it. No barrier before that pose was searched for.", "values": [{"quantity": "reaction energy with all the products on the surface, from the layer and the gas apart", "eV": {"r²SCAN+rVV10": -4.9, "optB88-vdW": -4.32, "rev-vdW-DF2": -4.39, "r²SCAN+rVV10 on a finer k-mesh": -4.87}, "agreement": "The slab's 3 methods with dispersion agree on the sign, and span 0.58 eV, or 12% of r²SCAN+rVV10's value."}], "states": [{"state": "the products on the surface", "energy_eV": -4.9, "height_of_its_Mo_above_the_undisturbed_layer's_highest_heavy_atom_Å": 0.3, "bonded_neighbours_Å": {"Mo112": "Cl114 2.36, Cl116 2.38, Cl115 2.40, Cl113 2.45, W73 2.67, W74 3.10, W69 3.11"}, "bader_charges_e": {"Mo112": 1.23}, "moments_muB": {"cell": 1.09, "Mo112": 1.04}, "work_function_eV": 4.75, "dipole_e_Å": 0.24}], "positions_Å": {"the products on the surface": "W69 4.80 4.91 12.77; W72 7.72 0.50 12.69; W73 7.52 3.33 12.78; W74 7.31 5.99 12.74; W76 10.29 1.67 12.70; Mo112 6.65 4.18 15.16; Cl113 7.48 6.47 15.09; Cl114 4.37 4.80 15.21; Cl115 8.10 4.30 17.07; Cl116 5.91 2.30 16.44; Cl117 8.53 1.88 14.55"}}], "not_searched": ["No further reaction was searched, since in the learned potential the precursor reacts freely with the face itself."], "note_on_the_rates": "The bound precursor hardly leaves at these temperatures, so its metal is taken up however slowly it then reacts.", "rates": {"celsius": [250, 400, 550], "gas_pressure_Pa": 10, "log10_collisions_with_a_site_per_second": [4.1, 4.1, 4.0], "the_whole_molecule": {"vibrations": "estimated", "entropy_of_adsorption_J_per_mol_K_at_400_C_and_1_bar": -207, "desorption": {"log10_prefactor_per_second_at_400_C": 18.7, "arrhenius_activation_energy_eV_at_400_C": {"r²SCAN+rVV10": 4.43, "rev-vdW-DF2": 3.95, "optB88-vdW": 3.95}, "log10_rate_constant_per_second": {"r²SCAN+rVV10": [-24.0, -14.5, -8.5], "rev-vdW-DF2": [-19.4, -10.9, -5.5], "optB88-vdW": [-19.4, -10.9, -5.5], "spread": [4.6, 3.6, 3.0]}}, "log10_share_of_sites_taken_if_it_did_not_react": {"r²SCAN+rVV10": [0.0, 0.0, 0.0], "rev-vdW-DF2": [0.0, 0.0, 0.0], "optB88-vdW": [0.0, 0.0, 0.0], "spread": [0.0, 0.0, 0.0]}}, "reactions": [{"equation": "MoCl₅ → MoCl₄* + Cl*", "vibrations": "from the clean face and estimated", "over_its_transition_state_from_the_bound_molecule": {"log10_prefactor_per_second_at_400_C": 13.2, "log10_rate_constant_per_second": {"r²SCAN+rVV10": [12.2, 12.4, 12.5], "rev-vdW-DF2": [12.6, 12.8, 12.8], "optB88-vdW": [12.0, 12.2, 12.4], "spread": [0.6, 0.6, 0.4]}}, "log10_rate_per_site_per_second_if_it_were_the_only_reaction": {"r²SCAN+rVV10": [4.1, 4.1, 4.0], "rev-vdW-DF2": [4.1, 4.1, 4.0], "optB88-vdW": [4.1, 4.1, 4.0], "spread": [0.0, 0.0, 0.0]}}, {"equation": "MoCl₅ → its products* (Mo–Cl parted)", "note": "No barrier was found on the path to its product, so its rate is an upper limit.", "vibrations": "estimated", "log10_chance_that_a_colliding_molecule_reacts_before_it_leaves": {"r²SCAN+rVV10": [0.0, 0.0, 0.0], "rev-vdW-DF2": [0.0, 0.0, 0.0], "optB88-vdW": [0.0, 0.0, 0.0], "spread": [0.0, 0.0, 0.0]}, "log10_rate_per_site_per_second_if_it_were_the_only_reaction": {"r²SCAN+rVV10": [4.1, 4.1, 4.0], "rev-vdW-DF2": [4.1, 4.1, 4.0], "optB88-vdW": [4.1, 4.1, 4.0], "spread": [0.0, 0.0, 0.0]}}]}}, "run_times": ["annealing of the layer with the learned potential PET-MAD and D3(BJ), 2 runs (111 to 120 atoms): 276 to 303 s each on 16 vCPUs (AMD EPYC).", "search for the precursor's poses on the layer with the learned potential PET-MAD and D3(BJ), 2 runs (117 to 126 atoms): 429 to 449 s each on 16 vCPUs (Intel Xeon).", "search for the precursor's reaction in the layer with the learned potential PET-MAD and D3(BJ), 2 runs (117 to 126 atoms): 1,208 to 1,515 s each on 16 vCPUs (Intel Xeon).", "r²SCAN+rVV10 relaxation of a molecule in the DFT code, with the learned potential PET-MAD choosing the steps (6 atoms): 102 s on 8 vCPUs (AMD EPYC).", "r²SCAN+rVV10 single point of a molecule in the DFT code, with a search for lower electronic states, 2 runs (6 atoms): 48 to 49 s each on 8 vCPUs (AMD EPYC).", "r²SCAN+rVV10 relaxation, with the learned potential PET-MAD choosing the steps, 9 runs (117 to 126 atoms): 627 to 1,785 s each on 32 vCPUs (AMD EPYC, Intel Xeon).", "anneals by molecular dynamics, and relaxations with a learned potential, and not DFT, 5 runs (117 to 126 atoms): 143 to 210 s each on one shared H100.", "r²SCAN+rVV10 single point, with a search for lower electronic states, 10 runs (111 to 126 atoms): 260 to 1,327 s each on 32 vCPUs (AMD EPYC, Intel Xeon).", "r²SCAN+rVV10 relaxation, with the learned potential PET-MAD choosing the steps, 2 runs (111 to 120 atoms): 50 to 53 s each on 16 vCPUs (AMD EPYC).", "r²SCAN+rVV10 single point, with a search for lower electronic states, 2 runs (111 to 120 atoms): 997 to 1,066 s each on 16 vCPUs (AMD EPYC, Intel Xeon).", "r²SCAN+rVV10 search for a saddle in the DFT code, with the learned potential PET-MAD choosing the steps, 2 runs (117 to 126 atoms): 582 to 4,247 s each on 32 vCPUs (Intel Xeon).", "rev-vdW-DF2 single point, with a search for lower electronic states, 2 runs (111 to 120 atoms): 532 to 1,071 s each on 16 vCPUs (AMD EPYC, Intel Xeon).", "optB88-vdW single point, with a search for lower electronic states, 2 runs (111 to 120 atoms): 342 to 459 s each on 16 vCPUs (AMD EPYC).", "rev-vdW-DF2 single point of a molecule in the DFT code, with a search for lower electronic states (6 atoms): 35 s on 8 vCPUs (AMD EPYC).", "optB88-vdW single point of a molecule in the DFT code, with a search for lower electronic states (6 atoms): 52 s on 8 vCPUs (AMD EPYC).", "rev-vdW-DF2 single point, with a search for lower electronic states, 8 runs (117 to 126 atoms): 163 to 713 s each on 32 vCPUs (AMD EPYC, Intel Xeon).", "optB88-vdW single point, with a search for lower electronic states, 8 runs (117 to 126 atoms): 176 to 894 s each on 32 vCPUs (AMD EPYC, Intel Xeon).", "r²SCAN+rVV10 single point, with a search for lower electronic states, 8 runs (117 to 126 atoms): 617 to 2,214 s each on 60 vCPUs (AMD EPYC, Intel Xeon)."]}